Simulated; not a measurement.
{"material": "Ge/Al₀.₆₂₅Ga₀.₃₇₅P₀.₇₅Sb₀.₂₅ on Ge(110)", "family": "junctions between semiconductors of different families", "design": {"substrate": "Ge", "face": "110", "first": "Ge", "second": "Al0.625Ga0.375P0.75Sb0.25"}, "junction": "Ge/Al₀.₆₂₅Ga₀.₃₇₅P₀.₇₅Sb₀.₂₅ on Ge(110)", "substrate": "Ge", "face": "110", "method": "VASP. Each layer is strained to the substrate's lattice and relaxed in r²SCAN+rVV10. Its band edges are HSE06's, plus the shift that spin–orbit coupling gives the valence edge in r²SCAN. A superlattice of the two, relaxed in r²SCAN, lines them up. An alloy's conduction edge is the centre of its lowest unfolded valley. Its valence edge comes from the centre of its cell's three top levels, split again by the standard three-band formula, with its parents' calculated splitting under this strain and the cell's own strength of spin–orbit coupling.", "check_against_measurements": {"summary": "Against 14 measured junctions between families, the barrier for holes missed by 0.38 eV on average and by up to 0.75. Ten have germanium or its tin alloy as one side, six of them from one laboratory, and all ten steps came out too large in size. Only two join a III–V to a II–VI, and both came out about 0.2 eV too small. The other two, with silicon and copper chloride, came out 0.6 eV too small, and silicon-rich layers were left out of these rules after that was seen. Ten were measured on (001), where the offset depends on the interface's make-up, and all were calculated on (110). Barriers for electrons missed by 0.34 on average, their changes were no better than predicting none, and the gaps weren't scored.", "properties": {"barrier for holes": {"bar": "missed, with values 0.38 eV off on average against a bar of 0.34, though its error in a change is 0.17 where predicting no change has 0.49", "least_change_taken_as_resolved": "0.65 eV"}}, "failed": {"barrier for electrons": "an error in a change of 0.34 eV, against a bar of 0.17 and 0.33 for predicting no change"}}, "limits": "The atoms are at rest and the interfaces abrupt. Each layer is taken as coherent and uniform, whether or not it could be grown so. This method's gaps are mostly too small, by up to about 0.3 eV in cubic III–V compounds, 0.5 in cubic II–VI ones and 0.9 in ZnO, so it can close a narrow gap that is really open. Real interfaces between families mix and dope each other, which is left out. Against the centre of the top levels in cells of 256 atoms, in r²SCAN without spin–orbit coupling, an alloy's valence edge was mostly within 0.04 eV, but up to 0.12 too low in alloys of very unlike anions, whose highest, partly localised level lay up to 0.18 above it. The small cell also mixes the valleys, so the conduction edge can lie 0.3 eV above the cell's lowest level, and is then uncertain by about 0.1.", "definition": "A barrier is the step in energy that a carrier meets in passing from the first layer into the second, as the mean of the superlattice's two interfaces. For electrons it is the second layer's conduction edge less the first's, and for holes the first layer's valence edge less the second's.", "barriers_eV": {"HSE06": {"electrons": 0.062, "holes": 0.804}, "HSE06 with spin–orbit coupling": {"electrons": 0.062, "holes": 0.8}}, "alignment_as_calculated": "of type I, with both carriers in the first layer, though its smaller barrier is near enough to zero for the method's error to change the type", "first_layer": {"material": "Ge", "cell": "four atoms", "unstrained_a_by_Vegards_law_A": 5.65, "mean_strain_in_plane_percent": 0.0, "strain_along_growth_axis_percent": -0.0, "mean_tensile_stress_in_plane_GPa": -0.1, "mean_bond_lengths_A": {"Ge–Ge": 2.447}, "band_gap_eV": {"HSE06": 0.812, "HSE06 with spin–orbit coupling": 0.716}, "HSE06_valleys_above_conduction_edge_eV": {"L": [-0.0, -0.0, 0.0, 0.0], "Γ": [0.09], "Δ": [0.24, 0.24, 0.24], "X": [0.44, 0.44, 0.44]}, "r2SCAN_splitting_of_top_two_valence_bands_eV": 0.0, "structure_before_relaxing": {"cell_A": [[3.995, 0.0, 0.0], [0.0, 5.65, 0.0], [0.0, 0.0, 3.995]], "symbols": ["Ge", "Ge", "Ge", "Ge"], "positions_A": [[0.0, 0.0, 0.999], [0.0, 1.412, 2.996], [1.998, 2.825, 2.996], [1.998, 4.238, 0.999]]}, "structure_after_relaxing": {"cell_A": [[3.995, 0.0, 0.0], [0.0, 5.65, 0.0], [0.0, 0.0, 3.995]], "symbols": ["Ge", "Ge", "Ge", "Ge"], "positions_A": [[0.0, 0.0, 0.999], [0.0, 1.412, 2.996], [1.998, 2.825, 2.996], [1.998, 4.238, 0.999]]}}, "second_layer": {"material": "Al0.625Ga0.375P0.75Sb0.25", "cell": "one special quasirandom structure of 32 atoms", "unstrained_a_by_Vegards_law_A": 5.626, "mean_strain_in_plane_percent": 0.43, "strain_along_growth_axis_percent": -0.24, "mean_tensile_stress_in_plane_GPa": 0.9, "mean_bond_lengths_A": {"Al–P": 2.398, "Al–Sb": 2.594, "Ga–P": 2.392, "Ga–Sb": 2.588}, "band_gap_eV": {"HSE06": 1.678, "HSE06 with spin–orbit coupling": 1.579}, "HSE06_valleys_above_conduction_edge_eV": {"X": [0.0, 0.0, 0.0], "Δ": [0.09, 0.09, 0.06], "L": [0.51, 0.53, 0.6, 0.6], "Γ": [0.77]}, "splitting_of_top_two_valence_bands_from_its_parents_under_this_strain_eV": 0.034, "small_cells_own_highest_level_above_the_valence_edge_eV": 0.209, "structure_before_relaxing": {"cell_A": [[7.99, 0.0, 0.0], [0.0, 11.3, 0.0], [0.0, 0.0, 7.936]], "symbols": ["Al", "P", "Al", "P", "Al", "Sb", "Al", "P", "Al", "P", "Al", "P", "Al", "Sb", "Ga", "Sb", "Al", "P", "Al", "P", "Al", "P", "Ga", "P", "Ga", "P", "Ga", "P", "Ga", "P", "Ga", "Sb"], "positions_A": [[0.0, 0.0, 0.992], [0.0, 1.412, 2.976], [1.998, 2.825, 2.976], [1.998, 4.238, 0.992], [0.0, 0.0, 4.96], [0.0, 1.412, 6.944], [1.998, 2.825, 6.944], [1.998, 4.238, 4.96], [0.0, 5.65, 0.992], [0.0, 7.062, 2.976], [1.998, 8.475, 2.976], [1.998, 9.888, 0.992], [0.0, 5.65, 4.96], [0.0, 7.062, 6.944], [1.998, 8.475, 6.944], [1.998, 9.888, 4.96], [3.995, 0.0, 0.992], [3.995, 1.412, 2.976], [5.993, 2.825, 2.976], [5.993, 4.238, 0.992], [3.995, 0.0, 4.96], [3.995, 1.412, 6.944], [5.993, 2.825, 6.944], [5.993, 4.238, 4.96], [3.995, 5.65, 0.992], [3.995, 7.062, 2.976], [5.993, 8.475, 2.976], [5.993, 9.888, 0.992], [3.995, 5.65, 4.96], [3.995, 7.062, 6.944], [5.993, 8.475, 6.944], [5.993, 9.888, 4.96]]}, "structure_after_relaxing": {"cell_A": [[7.99, 0.0, 0.0], [0.0, 11.3, 0.0], [0.0, 0.0, 7.937]], "symbols": ["Al", "P", "Al", "P", "Al", "Sb", "Al", "P", "Al", "P", "Al", "P", "Al", "Sb", "Ga", "Sb", "Al", "P", "Al", "P", "Al", "P", "Ga", "P", "Ga", "P", "Ga", "P", "Ga", "P", "Ga", "Sb"], "positions_A": [[-0.004, -0.133, 1.122], [0.0, 1.51, 2.884], [2.035, 2.84, 2.946], [2.045, 4.247, 1.032], [0.005, 0.134, 4.781], [0.004, 1.473, 6.987], [2.133, 2.978, 6.964], [2.044, 4.241, 4.914], [-0.005, 5.47, 1.117], [-0.011, 6.979, 2.927], [2.017, 8.306, 2.842], [2.046, 9.88, 1.058], [-0.004, 5.527, 4.817], [0.001, 6.996, 6.973], [2.127, 8.469, 7.09], [2.058, 9.878, 4.921], [3.997, 0.016, 1.031], [3.995, 1.491, 2.924], [5.955, 2.837, 2.95], [5.943, 4.241, 1.032], [3.994, 0.295, 4.957], [3.994, 1.502, 7.011], [5.877, 2.96, 6.968], [5.945, 4.238, 4.921], [3.999, 5.619, 1.014], [3.993, 6.984, 2.931], [5.953, 8.322, 2.866], [5.945, 9.873, 1.059], [3.998, 5.673, 4.935], [3.996, 7.003, 6.994], [5.866, 8.465, 7.093], [5.941, 9.886, 4.931]]}}, "superlattice_before_relaxing": {"cell_A": [[7.99, 0.0, 0.0], [0.0, 11.3, 0.0], [0.0, 0.0, 31.854]], "symbols": ["Ge", "Ge", "Ge", "Ge", "Ge", "Ge", "Ge", "Ge", "Ge", "Ge", "Ge", "Ge", "Ge", "Ge", "Ge", "Ge", "Ge", "Ge", "Ge", "Ge", "Ge", "Ge", "Ge", "Ge", "Ge", "Ge", "Ge", "Ge", "Ge", "Ge", "Ge", "Ge", "Ge", "Ge", "Ge", "Ge", "Ge", "Ge", "Ge", "Ge", "Ge", "Ge", "Ge", "Ge", "Ge", "Ge", "Ge", "Ge", "Ge", "Ge", "Ge", "Ge", "Ge", "Ge", "Ge", "Ge", "Ge", "Ge", "Ge", "Ge", "Ge", "Ge", "Ge", "Ge", "Al", "P", "Al", "P", "Al", "Sb", "Al", "P", "Al", "P", "Al", "P", "Al", "Sb", "Ga", "Sb", "Al", "P", "Al", "P", "Al", "P", "Ga", "P", "Ga", "P", "Ga", "P", "Ga", "P", "Ga", "Sb", "Al", "P", "Al", "P", "Al", "Sb", "Al", "P", "Al", "P", "Al", "P", "Al", "Sb", "Ga", "Sb", "Al", "P", "Al", "P", "Al", "P", "Ga", "P", "Ga", "P", "Ga", "P", "Ga", "P", "Ga", "Sb"], "positions_A": [[7.99, 0.0, 0.999], [7.99, 1.412, 2.996], [1.998, 2.825, 2.996], [1.998, 4.238, 0.999], [7.99, 0.0, 4.994], [7.99, 1.412, 6.992], [1.998, 2.825, 6.992], [1.998, 4.238, 4.994], [7.99, 0.0, 8.989], [7.99, 1.412, 10.987], [1.998, 2.825, 10.987], [1.998, 4.238, 8.989], [7.99, 0.0, 12.984], [7.99, 1.412, 14.982], [1.998, 2.825, 14.982], [1.998, 4.238, 12.984], [7.99, 5.65, 0.999], [7.99, 7.062, 2.996], [1.998, 8.475, 2.996], [1.998, 9.888, 0.999], [7.99, 5.65, 4.994], [7.99, 7.062, 6.992], [1.998, 8.475, 6.992], [1.998, 9.888, 4.994], [7.99, 5.65, 8.989], [7.99, 7.062, 10.987], [1.998, 8.475, 10.987], [1.998, 9.888, 8.989], [7.99, 5.65, 12.984], [7.99, 7.062, 14.982], [1.998, 8.475, 14.982], [1.998, 9.888, 12.984], [3.995, 0.0, 0.999], [3.995, 1.412, 2.996], [5.993, 2.825, 2.996], [5.993, 4.238, 0.999], [3.995, 0.0, 4.994], [3.995, 1.412, 6.992], [5.993, 2.825, 6.992], [5.993, 4.238, 4.994], [3.995, 0.0, 8.989], [3.995, 1.412, 10.987], [5.993, 2.825, 10.987], [5.993, 4.238, 8.989], [3.995, 0.0, 12.984], [3.995, 1.412, 14.982], [5.993, 2.825, 14.982], [5.993, 4.238, 12.984], [3.995, 5.65, 0.999], [3.995, 7.062, 2.996], [5.993, 8.475, 2.996], [5.993, 9.888, 0.999], [3.995, 5.65, 4.994], [3.995, 7.062, 6.992], [5.993, 8.475, 6.992], [5.993, 9.888, 4.994], [3.995, 5.65, 8.989], [3.995, 7.062, 10.987], [5.993, 8.475, 10.987], [5.993, 9.888, 8.989], [3.995, 5.65, 12.984], [3.995, 7.062, 14.982], [5.993, 8.475, 14.982], [5.993, 9.888, 12.984], [7.987, 11.167, 17.103], [0.0, 1.51, 18.865], [2.035, 2.84, 18.926], [2.045, 4.247, 17.012], [0.005, 0.134, 20.761], [0.004, 1.473, 22.967], [2.133, 2.978, 22.944], [2.044, 4.241, 20.894], [7.985, 5.47, 17.097], [7.98, 6.979, 18.908], [2.017, 8.306, 18.822], [2.046, 9.88, 17.038], [7.986, 5.527, 20.798], [0.001, 6.996, 22.954], [2.127, 8.469, 23.07], [2.058, 9.878, 20.902], [3.997, 0.016, 17.012], [3.995, 1.491, 18.904], [5.955, 2.837, 18.931], [5.943, 4.241, 17.012], [3.994, 0.295, 20.937], [3.994, 1.502, 22.992], [5.877, 2.96, 22.949], [5.945, 4.238, 20.901], [3.999, 5.619, 16.995], [3.993, 6.984, 18.912], [5.953, 8.322, 18.847], [5.945, 9.873, 17.04], [3.998, 5.673, 20.916], [3.996, 7.003, 22.975], [5.866, 8.465, 23.073], [5.941, 9.886, 20.912], [7.987, 11.167, 25.039], [0.0, 1.51, 26.802], [2.035, 2.84, 26.863], [2.045, 4.247, 24.949], [0.005, 0.134, 28.698], [0.004, 1.473, 30.904], [2.133, 2.978, 30.881], [2.044, 4.241, 28.831], [7.985, 5.47, 25.034], [7.98, 6.979, 26.844], [2.017, 8.306, 26.759], [2.046, 9.88, 24.975], [7.986, 5.527, 28.735], [0.001, 6.996, 30.891], [2.127, 8.469, 31.007], [2.058, 9.878, 28.839], [3.997, 0.016, 24.948], [3.995, 1.491, 26.841], [5.955, 2.837, 26.868], [5.943, 4.241, 24.949], [3.994, 0.295, 28.874], [3.994, 1.502, 30.928], [5.877, 2.96, 30.886], [5.945, 4.238, 28.838], [3.999, 5.619, 24.932], [3.993, 6.984, 26.849], [5.953, 8.322, 26.784], [5.945, 9.873, 24.976], [3.998, 5.673, 28.853], [3.996, 7.003, 30.912], [5.866, 8.465, 31.01], [5.941, 9.886, 28.849]]}, "superlattice_after_relaxing": {"cell_A": [[7.99, 0.0, 0.0], [0.0, 11.3, 0.0], [0.0, 0.0, 31.854]], "symbols": ["Ge", "Ge", "Ge", "Ge", "Ge", "Ge", "Ge", "Ge", "Ge", "Ge", "Ge", "Ge", "Ge", "Ge", "Ge", "Ge", "Ge", "Ge", "Ge", "Ge", "Ge", "Ge", "Ge", "Ge", "Ge", "Ge", "Ge", "Ge", "Ge", "Ge", "Ge", "Ge", "Ge", "Ge", "Ge", "Ge", "Ge", "Ge", "Ge", "Ge", "Ge", "Ge", "Ge", "Ge", "Ge", "Ge", "Ge", "Ge", "Ge", "Ge", "Ge", "Ge", "Ge", "Ge", "Ge", "Ge", "Ge", "Ge", "Ge", "Ge", "Ge", "Ge", "Ge", "Ge", "Al", "P", "Al", "P", "Al", "Sb", "Al", "P", "Al", "P", "Al", "P", "Al", "Sb", "Ga", "Sb", "Al", "P", "Al", "P", "Al", "P", "Ga", "P", "Ga", "P", "Ga", "P", "Ga", "P", "Ga", "Sb", "Al", "P", "Al", "P", "Al", "Sb", "Al", "P", "Al", "P", "Al", "P", "Al", "Sb", "Ga", "Sb", "Al", "P", "Al", "P", "Al", "P", "Ga", "P", "Ga", "P", "Ga", "P", "Ga", "P", "Ga", "Sb"], "positions_A": [[7.989, -0.048, 1.094], [7.993, 1.485, 3.015], [2.009, 2.907, 3.02], [2.047, 4.278, 1.0], [7.991, 0.104, 5.039], [7.991, 1.509, 7.035], [1.998, 2.921, 7.035], [1.988, 4.322, 5.024], [7.99, 0.087, 9.026], [7.99, 1.5, 11.019], [1.998, 2.915, 11.049], [2.0, 4.325, 9.043], [7.989, 0.1, 13.015], [7.987, 1.398, 15.078], [1.997, 2.828, 15.03], [1.994, 4.319, 13.064], [7.995, 5.588, 1.173], [7.99, 7.175, 3.033], [2.01, 8.595, 3.057], [2.055, 9.926, 1.009], [7.991, 5.756, 5.031], [7.99, 7.149, 7.038], [1.998, 8.56, 7.048], [1.989, 9.98, 5.061], [7.99, 5.734, 9.029], [7.99, 7.142, 11.022], [1.998, 8.557, 11.045], [2.0, 9.973, 9.046], [7.989, 5.748, 13.027], [7.988, 7.089, 15.065], [1.992, 8.521, 15.003], [1.998, 9.984, 13.034], [3.996, 0.133, 0.985], [3.994, 1.501, 3.024], [5.983, 2.901, 3.018], [5.943, 4.291, 1.009], [3.995, 0.074, 5.02], [3.995, 1.505, 7.014], [5.993, 2.92, 7.033], [6.003, 4.322, 5.02], [3.995, 0.093, 9.021], [3.994, 1.501, 11.024], [5.992, 2.914, 11.048], [5.991, 4.325, 9.041], [3.994, 0.102, 13.029], [3.994, 1.395, 15.104], [5.99, 2.829, 15.029], [5.994, 4.319, 13.063], [3.989, 5.749, 1.051], [3.996, 7.188, 3.032], [5.981, 8.595, 3.059], [5.935, 9.925, 1.011], [3.995, 5.725, 5.003], [3.996, 7.143, 7.012], [5.993, 8.56, 7.049], [6.003, 9.981, 5.062], [3.995, 5.739, 9.02], [3.995, 7.14, 11.025], [5.991, 8.557, 11.046], [5.99, 9.973, 9.047], [3.994, 5.74, 13.035], [3.995, 7.093, 15.072], [5.996, 8.523, 15.006], [5.99, 9.985, 13.036], [7.988, 11.185, 17.031], [0.0, 1.447, 18.851], [2.021, 2.769, 18.904], [1.998, 4.176, 16.981], [0.007, 0.04, 20.72], [0.005, 1.383, 22.925], [2.131, 2.891, 22.9], [2.049, 4.166, 20.865], [7.986, 5.512, 16.958], [7.984, 6.875, 18.879], [2.007, 8.192, 18.773], [1.991, 9.798, 17.01], [7.987, 5.431, 20.768], [0.0, 6.922, 22.911], [2.127, 8.394, 23.014], [2.069, 9.798, 20.834], [3.994, -0.132, 17.065], [3.994, 1.425, 18.895], [5.968, 2.767, 18.91], [5.99, 4.173, 16.983], [3.997, 0.226, 20.916], [3.994, 1.42, 22.967], [5.879, 2.873, 22.908], [5.941, 4.161, 20.874], [3.997, 5.52, 16.955], [3.994, 6.873, 18.889], [5.97, 8.208, 18.791], [5.995, 9.796, 17.011], [4.0, 5.6, 20.902], [3.996, 6.931, 22.947], [5.865, 8.391, 23.018], [5.933, 9.803, 20.843], [7.987, 11.084, 25.0], [-0.0, 1.417, 26.77], [2.031, 2.749, 26.79], [2.043, 4.167, 24.892], [0.005, 0.038, 28.673], [-0.003, 1.476, 30.834], [2.147, 2.95, 30.784], [2.039, 4.165, 28.728], [7.987, 5.396, 24.993], [7.981, 6.905, 26.809], [2.014, 8.231, 26.705], [2.044, 9.801, 24.92], [7.985, 5.437, 28.692], [0.001, 6.957, 30.839], [2.146, 8.404, 30.977], [2.057, 9.791, 28.789], [3.997, -0.068, 24.909], [3.995, 1.408, 26.793], [5.959, 2.749, 26.799], [5.947, 4.163, 24.895], [4.0, 0.195, 28.815], [4.005, 1.483, 30.825], [5.865, 2.963, 30.821], [5.95, 4.16, 28.742], [4.0, 5.539, 24.894], [3.992, 6.913, 26.804], [5.956, 8.246, 26.727], [5.946, 9.796, 24.921], [4.0, 5.574, 28.787], [3.994, 6.935, 30.836], [5.844, 8.397, 30.983], [5.945, 9.792, 28.801]]}, "run_times": ["r²SCAN+rVV10 relaxation of a strained layer in VASP, 2 runs (4 to 32 atoms): 65 to 1,381 s each on 16 vCPUs (Intel Xeon).", "r²SCAN and HSE06 levels of a strained layer in VASP, 2 runs (4 to 32 atoms): 246 to 877 s each on 16 vCPUs (AMD EPYC, Intel Xeon).", "r²SCAN levels of a strained layer, without and with spin–orbit coupling, in VASP, 2 runs (4 to 32 atoms): 62 to 366 s each on 16 vCPUs (AMD EPYC, Intel Xeon).", "r²SCAN relaxation of the superlattice in VASP (128 atoms): 2,863 s on 60 vCPUs (Intel Xeon)."]}